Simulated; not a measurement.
{"formula": "Y2Ni3PdP4", "space_group": "P-4m2", "property": "electric field gradients and quadrupole couplings", "method": {"name": "r²SCAN", "program": "our DFT code", "known_error": "In our tests on 74 crystals, 83 quadrupole couplings of various elements lay typically 10% from the measured ones, and within 25% four times in five, though small ones can be far off."}, "notes": ["The gradients are for atoms at rest. Vzz is the tensor's principal value of largest size. A coupling is the size of eQVzz/h, for the isotope's tabulated quadrupole moment Q (Stone, IAEA, INDC(NDS)-0833, 2021). A site's number counts its element's sites in the structure's order."], "caution": "Some of these results are doubtful; see the notes after them.", "structure": {"cell": {"a": 4.036, "c": 9.108}, "sites": [["Y", "2g", 0, 0.5, 0.2593], ["Ni", "1a", 0, 0, 0], ["Ni", "2g", 0, 0.5, 0.6116], ["Pd", "1b", 0.5, 0.5, 0], ["P", "1c", 0.5, 0.5, 0.5], ["P", "1d", 0, 0, 0.5], ["P", "2g", 0, 0.5, 0.8583]], "relaxed_in": "r²SCAN", "starting_structure": "a calculated one from the Alexandria database"}, "values": {"sites": {"Y": {"Vzz_1e21_V_per_m2": -0.77, "asymmetry": 0.07}, "Ni1": {"Vzz_1e21_V_per_m2": 1.07, "asymmetry": 0.0, "Vzz_axis": "along c", "isotope": "61Ni", "quadrupole_coupling_size_MHz": 4.19, "highest_NQR_line_MHz": 2.09}, "Ni2": {"Vzz_1e21_V_per_m2": 0.55, "asymmetry": 0.19, "Vzz_axis": "along c (towards a neighbouring P)", "isotope": "61Ni", "quadrupole_coupling_size_MHz": 2.16, "highest_NQR_line_MHz": 1.08}, "Pd": {"Vzz_1e21_V_per_m2": null}, "P1": {"Vzz_1e21_V_per_m2": -4.73, "asymmetry": 0.0}, "P2": {"Vzz_1e21_V_per_m2": -4.84, "asymmetry": 0.0}, "P3": {"Vzz_1e21_V_per_m2": -0.31, "asymmetry": 0.83}}}, "ground_state": {"method": "r²SCAN", "program": "our DFT code", "energy_above_hull_meV_per_atom": 45, "magnetic_order": "none"}, "notes_on_the_results": {"notes": ["In 10²¹ V/m², Vzz comes out as +1.2 (asymmetry 0.00) at Pd. That isn't given as a value, since it's what is left of large parts that cancel, on which our codes have disagreed.", "At Ni2, a coarser mesh of k-points changes the gradient by 7%.", "By Löwdin's projections, Ni1's d orbitals hold 8.92 electrons, and dxy + dx²−y² − (dxz + dyz)/2 − dz² is +0.05, with z along the axis of Vzz; Ni2's d orbitals hold 8.85 electrons, and dxy + dx²−y² − (dxz + dyz)/2 − dz² is +0.02, with z along the axis of Vzz. These counts move charge from anions to cations, so they compare only between sites with like neighbours, and to about 0.03 electron. A positive imbalance makes Vzz more positive, but uneven p orbitals, which aren't counted, often outweigh it.", "The gradient at Ni1 and Ni2 is less sure than the known error says. In our repeats of gradients over 0.3 × 10²¹ V/m² that passed our other checks, our DFT code's and VASP's sizes differed by over a quarter at 17 of 48 sites of Ni and 12 of 44 of Ir, against 4% of all others.", "At Y, P1, P2 and P3, a coarser mesh of k-points may change the gradient by up to a quarter, or by 0.04 × 10²¹ V/m² where it is small.", "Where the asymmetry is near 1, Vzz's sign and axis say little."]}, "run_times": {"this_property": ["Our DFT code, r²SCAN single point with electric field gradients (10 atoms, 2,700 k-points): 27 s on 16 vCPUs (AMD EPYC).", "Our DFT code, r²SCAN single point with electric field gradients (10 atoms, 1,210 k-points): 64 s on 4 vCPUs (AMD EPYC).", "Our DFT code, r²SCAN single point (10 atoms, 576 k-points): 42 s on 4 vCPUs (AMD EPYC).", "Together these used 14 vCPU-minutes."]}}